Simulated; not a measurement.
{"formula": "Ag5Ga", "space_group": "C2/m", "property": "relaxed structure and formation energy", "method": {"name": "r²SCAN", "program": "dft", "known_error": "On alloys and other crystals with few anions or none in our tests, it missed measured formation enthalpies by 0.05 eV per atom and volumes by 1.5% on average. Its competing phases and elements may have used any of our builds. Put on one zero, their energies agreed within 0.13 meV per atom in nine of ten, but about one magnetic run in fifty ended in another state."}, "notes": ["A learned potential took the relaxation's first steps, and DFT finished it. No distortion of lower symmetry was looked for, except any that an order of spins or orbitals brings, so the crystal may be unstable against one.", "The hull is built from a list of measured and predicted phases of these elements, in the same method. Most of those were relaxed by a learned potential and then loosely by DFT, which in a few left the potential's cell as it was.", "In our tests the cohesive energies of 22 transition metals missed by 0.4 eV per atom on average, and a compound carries its elements' errors in proportion.", "The states at the Fermi level are averaged over about 0.1 eV.", "A label such as Ag1 counts that element's sites, in the structure's order.", "The formation energy is relative to fcc Ag and α-Ga."], "structure": {"cell": {"a": 9.139, "b": 4.125, "c": 5.763, "beta": 109.75}, "sites": [["Ag", "2a", 0, 0, 0], ["Ag", "4i", 0.3279, 0, 0.6672], ["Ag", "4i", 0.3403, 0, 0.1731], ["Ga", "2c", 0, 0, 0.5]], "relaxed_in": "r²SCAN", "before_relaxation": {"source": "a calculated one from the Alexandria database", "space_group": "C2/m", "cell": {"a": 9.333, "b": 4.176, "c": 5.774, "beta": 109.9}, "sites": [["Ag", "2a", 0, 0, 0], ["Ag", "4i", 0.3283, 0, 0.6682], ["Ag", "4i", 0.3405, 0, 0.1744], ["Ga", "2c", 0, 0, 0.5]]}}, "values": {"formation_energy_eV_per_atom": 0.007, "energy_above_hull_meV_per_atom": 18, "cohesive_energy_eV_per_atom": 2.86, "band_gap_eV": 0.0, "states_at_fermi_level_per_eV_per_atom": 0.27, "unenhanced_sommerfeld_coefficient_mJ_per_K2_per_mol_of_atoms": 0.64, "density_g_per_cm3": 9.89, "volume_Å3_per_atom": 17.04, "magnetic_order": "none", "dimensions_of_bonding": 3, "is_polar": false, "nearest_neighbours_Å": {"Ag–Ga": 2.82}, "neighbours": {"Ag1": "2 Ga at 2.88 Å and 10 Ag (8 at 2.89 and 2 at 2.93 Å) [cuboctahedron]", "Ag2": "3 Ga (1 at 2.82 and 2 at 2.95 Å) and 9 Ag at 2.85 to 2.90 Å [cuboctahedron]", "Ag3": "2 Ga at 2.84 Å and 10 Ag at 2.86 to 2.95 Å [cuboctahedron]", "Ga": "12 Ag at 2.82 to 2.95 Å [cuboctahedron]"}, "lowest_mixture_of_other_formulas": [{"formula": "Ag7Ga2", "space_group": "P-62m", "share_of_atoms": 0.75, "formation_energy_eV_per_atom": -0.014, "structure_is_by_analogy": true}, {"formula": "Ag", "share_of_atoms": 0.25}], "energy_above_that_mixture_meV_per_atom": 18}, "notes_on_the_results": {"notes": ["No lower state came from starting with parallel or opposed spins."]}, "run_times": {"relaxation_and_ground_state": ["The learned potential PET-MAD, first guess at the structure, which DFT may not use (6 atoms): 10 s on 4 vCPUs (AMD EPYC).", "r²SCAN single point, 6 runs (6 atoms): from 9 s (288 k-points, light settings) to 26 s (972 k-points) on 4 vCPUs (AMD EPYC), summing to 88 s.", "r²SCAN single point, 4 runs (12 atoms, 144 k-points, spin-polarised, light settings): 10 to 17 s each on 16 vCPUs (AMD EPYC), summing to 51 s.", "r²SCAN relaxation (6 atoms, 420 k-points, 5 steps): 7 s on 16 vCPUs (AMD EPYC).", "r²SCAN single point with band energies (6 atoms, 480 k-points, bands at 596 k-points): 10 s on 16 vCPUs (AMD EPYC).", "Together these used 25 vCPU-minutes."]}}